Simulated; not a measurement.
{"material": "amorphous SiO₂/largely crystalline HfO₂ with an oxide layer of 50% Li and 50% Sn, at 3.6×10¹⁴ cations/cm²", "family": "thinner and thicker dipole layers between amorphous silica and largely crystalline hafnia", "design": {"dopant": "Sn", "codopant": "Li", "share": 50, "cations": 4}, "added_cations_1e14_per_cm2": {"Li": 1.81, "Sn": 1.81}, "method": "Learned potentials made this structure. NEP89 quenched the two films, and PET-MAD relaxed them, and then, with every mass set to 25 u, melted the middle of the stack at 5000 K, held it at 3200 K for 4.5 ps, cooled it to 1400 K in 9 ps and then to 100 K, and relaxed it. r²SCAN at 500 eV (PAW, Γ point, dipole correction) then relaxed it for up to 12 steps, towards 0.12 eV/Å. Atoms tagged 0 stayed where the potentials put them, and those tagged 2 moved as one body. The undoped stacks' and crystalline oxides' values were calculated beforehand in the DFT code, with the same PAW files. A threshold shift is the vacuum step of a blank, which is the same stack with a layer of HfO₂, less this stack's. The blank's layer has as many cations as this one. What HSE06 adds to the blank is taken from a blank with eight. No cell was tested for whether bonds still join the silica to the hafnia.", "check_against_measurements": "At this dose the method failed its check. With La, Al and Y, mean shifts from the blank were 0.165 V off, where predicting no shift gives 0.166, though the three came out in the measured order. From the stack with no layer, which wasn't the check's zero, they were 0.05 V off. The measured values were interpolated or scaled from other doses, and the other elements and quantities are unchecked at this one. No measured shift was compared for Li. No measured shift was compared for Sn.", "limits": "There is no silicon channel, gate metal or fixed charge, and the layer was put at the interface by hand. The potentials have no explicit long-range electrostatics. PET-MAD's energies favour large dipoles more than r²SCAN's do, so it probably exaggerates differences between layers. The slab's free faces can set its gap. The melt's height is fixed by an assumed volume for each oxide, which the added thickness mostly repeats.", "note": "This is one small glass. Its step scatters from glass to glass by 0.6 to 1.2 V, depending on the layer, so only the mean of many is a prediction. A state's shares are as the DFT code divides it among the atoms, and another division would give other shares.", "zero_of_the_shifts": "The blank only adds HfO₂ to HfO₂, which should shift nothing, yet its vacuum step lies 0.21 ± 0.05 V from that of the stack with no layer, for an unknown cause. So the zero of these shifts is unsure by about that much, and those from the blank were mostly more negative than the measured ones.", "threshold_shift_of_all_cells_V": {"mean": -0.306, "standard_error": 0.077, "cells": 124, "mean_from_the_stack_with_no_layer": -0.094}, "r2SCAN": {"vacuum_step_hafnia_less_silica_eV": -1.598, "slab_gap_eV": 4.013, "highest_filled_state_shares": {"O": 0.95, "Si": 0.01, "Hf": 0.04, "Sn": 0.0, "Li": 0.0}, "lowest_empty_state_shares": {"O": 0.57, "Si": 0.02, "Hf": 0.22, "Sn": 0.18, "Li": 0.01}, "threshold_shift_V": -0.322, "largest_force_left_eV_per_angstrom": 0.114, "dopants": {"Li": {"effective_coordination_number": 2.72, "oxygen_bond_angstrom": 1.981, "share_of_its_oxygens_on_Si": 0.17, "share_of_its_oxygens_on_Hf": 1.0}, "Sn": {"effective_coordination_number": 4.91, "oxygen_bond_angstrom": 2.006, "share_of_its_oxygens_on_Si": 0.2, "share_of_its_oxygens_on_Hf": 0.8}}, "Si_O_Si_bridges": 40, "oxygens_on_one_Si": 16, "O_O_bonds": 0}, "structure_from_the_learned_potentials": {"cell_angstrom": [10.5, 10.5, 28.0], "elements": "O O O O O O O O Si O Si O O O Si O Si O O Si O Si O O Si Si Si O O O Si O O O Si O Si O O O Si O O O O O O O O Si Si Si Si O Si O O O O Si O O Si O Si O Si O O O Si Si Hf O O Hf Hf O O O O Hf O O O O O Hf O Hf O O O O Hf O O Hf O Hf O Hf O O O O O O Hf O O O O Hf Hf Hf O Hf O O Hf O O O Hf O Hf O O O Hf Hf O O Hf O Hf O O O Hf O Hf O Sn O O O O Li O Li Sn", "tags": "001010101101101100101000000111100101010101101000101000101111001110101011212122221212212111121121211212122211222212112122112122122122112111121211111111111", "positions_angstrom": [[5.346, 7.885, 5.799], [6.791, 5.822, 6.2], [1.956, 3.368, 16.203], [0.037, 2.566, 7.015], [8.196, 4.902, 12.462], [3.437, 4.273, 8.434], [6.491, 3.252, 11.44], [1.665, 0.792, 6.046], [6.812, 1.462, 15.021], [7.014, 0.7, 10.963], [1.586, 2.216, 6.809], [7.18, 5.171, 10.022], [1.309, 9.211, 10.997], [2.336, 8.826, 7.545], [7.543, 10.174, 9.751], [1.613, 3.326, 10.187], [7.77, 0.373, 6.647], [4.191, 5.452, 6.175], [5.758, 5.893, 12.12], [1.474, 7.513, 8.021], [4.89, 1.525, 12.458], [8.383, 5.905, 6.469], [7.542, 0.557, 8.243], [5.347, 9.317, 7.995], [9.937, 8.491, 6.259], [5.214, 8.133, 9.11], [2.143, 9.734, 6.184], [0.001, 3.42, 12.33], [7.807, 8.49, 14.54], [3.924, 8.379, 10.065], [10.382, 10.029, 11.237], [5.153, 6.782, 8.194], [8.458, 3.424, 8.334], [3.882, 4.061, 11.854], [2.932, 2.97, 9.249], [1.372, 6.16, 16.695], [5.375, 6.476, 6.597], [2.836, 8.522, 16.67], [8.534, 5.994, 8.094], [2.788, 7.083, 11.955], [9.028, 3.075, 6.836], [7.236, 1.894, 13.503], [9.728, 4.841, 10.292], [8.937, 9.77, 6.348], [10.463, 6.101, 12.626], [9.098, 7.178, 5.722], [3.725, 9.862, 5.743], [1.899, 6.135, 7.242], [9.103, 9.785, 10.212], [8.52, 4.809, 9.204], [0.846, 0.922, 16.393], [2.922, 4.879, 7.003], [5.168, 9.394, 6.366], [10.449, 7.977, 7.713], [3.64, 7.457, 15.746], [0.84, 8.941, 5.48], [6.64, 8.754, 9.853], [0.248, 1.116, 10.981], [2.749, 6.981, 14.498], [0.974, 2.469, 11.386], [6.382, 10.398, 5.934], [2.355, 1.893, 8.195], [2.431, 8.003, 10.71], [3.9, 2.13, 10.21], [6.464, 1.776, 12.054], [8.192, 1.866, 6.139], [3.783, 2.485, 11.8], [2.261, 3.598, 6.211], [1.68, 7.149, 9.558], [8.988, 4.465, 5.984], [9.725, 4.88, 11.921], [6.812, 4.841, 11.561], [4.025, 2.341, 22.095], [5.743, 9.336, 17.265], [2.736, 4.094, 22.465], [3.914, 5.7, 12.939], [1.359, 4.093, 20.995], [0.237, 9.344, 20.699], [8.017, 5.837, 20.505], [8.011, 9.338, 20.504], [2.148, 4.719, 13.655], [4.021, 9.341, 22.096], [6.469, 4.089, 18.838], [5.49, 5.842, 20.697], [5.176, 7.592, 22.516], [9.058, 3.914, 18.163], [2.763, 9.342, 20.513], [1.259, 3.139, 14.407], [1.339, 7.685, 18.845], [0.241, 4.384, 17.209], [5.498, 0.508, 14.897], [7.981, 7.59, 22.457], [4.279, 0.962, 18.502], [1.768, 0.438, 18.955], [1.358, 7.594, 20.997], [3.966, 7.778, 18.923], [2.73, 0.592, 22.467], [0.898, 6.204, 14.378], [6.92, 7.343, 18.902], [4.027, 5.841, 22.093], [0.35, 1.317, 14.864], [6.61, 4.093, 20.99], [2.459, 0.843, 16.601], [10.422, 7.594, 22.52], [5.177, 4.092, 22.518], [2.733, 7.594, 22.469], [10.394, 4.502, 15.091], [1.647, 4.214, 18.756], [9.27, 9.341, 22.088], [2.767, 5.845, 20.512], [0.239, 2.344, 20.699], [5.486, 9.344, 20.7], [6.436, 2.588, 16.204], [9.272, 2.343, 22.089], [5.34, 4.61, 16.269], [9.463, 9.693, 14.704], [5.173, 0.593, 22.52], [2.537, 2.264, 18.114], [7.98, 0.594, 22.453], [10.42, 0.593, 22.517], [3.304, 9.638, 18.398], [6.987, 0.7, 18.869], [7.983, 4.095, 22.466], [8.817, 8.74, 17.302], [6.603, 0.594, 20.988], [8.014, 2.351, 20.505], [7.366, 9.215, 18.412], [0.242, 5.845, 20.704], [10.424, 4.091, 22.519], [0.246, 9.922, 16.429], [1.356, 0.593, 20.995], [9.271, 5.841, 22.091], [4.87, 4.727, 14.47], [7.014, 5.634, 16.474], [6.606, 7.593, 20.987], [4.966, 7.838, 14.904], [2.804, 6.324, 18.418], [0.309, 2.042, 17.496], [4.057, 6.17, 16.74], [2.765, 2.34, 20.513], [0.174, 7.904, 17.157], [5.487, 2.344, 20.7], [5.842, 2.231, 18.232], [9.614, 6.255, 17.608], [6.209, 9.254, 15.36], [10.342, 7.813, 15.077], [9.922, 9.84, 12.793], [4.239, 3.406, 17.624], [2.245, 2.13, 12.445], [9.353, 2.298, 18.986], [8.008, 0.471, 15.536], [7.836, 6.594, 14.983], [7.873, 5.568, 18.329]]}, "structure_after_r2SCAN": {"cell_angstrom": [10.5, 10.5, 28.0], "elements": "O O O O O O O O Si O Si O O O Si O Si O O Si O Si O O Si Si Si O O O Si O O O Si O Si O O O Si O O O O O O O O Si Si Si Si O Si O O O O Si O O Si O Si O Si O O O Si Si Hf O O Hf Hf O O O O Hf O O O O O Hf O Hf O O O O Hf O O Hf O Hf O Hf O O O O O O Hf O O O O Hf Hf Hf O Hf O O Hf O O O Hf O Hf O O O Hf Hf O O Hf O Hf O O O Hf O Hf O Sn O O O O Li O Li Sn", "tags": "001010101101101100101000000111100101010101101000101000101111001110101011212122221212212111121121211212122211222212112122112122122122112111121211111111111", "positions_angstrom": [[5.346, 7.885, 5.799], [6.791, 5.822, 6.2], [2.22, 3.116, 16.102], [0.037, 2.566, 7.015], [8.291, 4.825, 12.488], [3.437, 4.273, 8.434], [6.604, 3.194, 11.433], [1.665, 0.792, 6.046], [7.033, 1.201, 14.92], [7.09, 0.639, 10.933], [1.586, 2.216, 6.809], [7.206, 5.169, 10.049], [1.362, 9.122, 10.991], [2.336, 8.826, 7.545], [7.584, 10.125, 9.716], [1.629, 3.293, 10.196], [7.77, 0.373, 6.647], [4.191, 5.452, 6.175], [5.876, 5.832, 12.176], [1.474, 7.513, 8.021], [4.983, 1.466, 12.41], [8.383, 5.905, 6.469], [7.542, 0.557, 8.243], [5.347, 9.317, 7.995], [9.937, 8.491, 6.259], [5.214, 8.133, 9.11], [2.143, 9.734, 6.184], [0.044, 3.278, 12.298], [8.072, 8.189, 14.503], [3.945, 8.347, 10.082], [10.431, 9.927, 11.185], [5.153, 6.782, 8.194], [8.458, 3.424, 8.334], [3.987, 3.971, 11.743], [2.932, 2.97, 9.249], [1.636, 5.889, 16.619], [5.375, 6.476, 6.597], [3.105, 8.243, 16.594], [8.534, 5.994, 8.094], [2.856, 6.946, 11.926], [9.028, 3.075, 6.836], [7.38, 1.786, 13.444], [9.746, 4.783, 10.279], [8.937, 9.77, 6.348], [10.601, 5.934, 12.615], [9.098, 7.178, 5.722], [3.725, 9.862, 5.743], [1.899, 6.135, 7.242], [9.147, 9.715, 10.157], [8.52, 4.809, 9.204], [1.128, 0.649, 16.309], [2.922, 4.879, 7.003], [5.168, 9.394, 6.366], [10.449, 7.977, 7.713], [3.896, 7.172, 15.674], [0.84, 8.941, 5.48], [6.662, 8.723, 9.826], [0.315, 1.01, 10.934], [2.962, 6.712, 14.456], [1.028, 2.361, 11.351], [6.382, 10.398, 5.934], [2.355, 1.893, 8.195], [2.47, 7.91, 10.716], [3.933, 2.066, 10.129], [6.564, 1.71, 12.024], [8.192, 1.866, 6.139], [3.874, 2.396, 11.716], [2.261, 3.598, 6.211], [1.704, 7.104, 9.543], [8.988, 4.465, 5.984], [9.808, 4.756, 11.903], [6.908, 4.778, 11.584], [4.358, 2.03, 21.996], [6.017, 9.038, 17.146], [3.069, 3.783, 22.366], [4.031, 5.563, 12.894], [1.692, 3.782, 20.896], [0.57, 9.032, 20.599], [8.35, 5.525, 20.405], [8.344, 9.027, 20.405], [2.295, 4.489, 13.572], [4.354, 9.03, 21.996], [6.766, 3.793, 18.75], [5.823, 5.531, 20.598], [5.508, 7.28, 22.417], [9.339, 3.63, 18.072], [3.096, 9.03, 20.413], [1.443, 2.898, 14.346], [1.651, 7.394, 18.757], [0.517, 4.119, 17.141], [5.762, 0.197, 14.728], [8.314, 7.279, 22.357], [4.571, 0.667, 18.404], [2.073, 0.121, 18.854], [1.691, 7.283, 20.898], [4.268, 7.46, 18.821], [3.063, 0.28, 22.368], [1.089, 5.955, 14.338], [7.224, 7.034, 18.796], [4.36, 5.53, 21.994], [0.602, 1.047, 14.791], [6.943, 3.782, 20.891], [2.744, 0.588, 16.489], [10.755, 7.283, 22.421], [5.51, 3.781, 22.418], [3.066, 7.283, 22.369], [10.596, 4.247, 15.059], [1.946, 3.921, 18.672], [9.603, 9.03, 21.989], [3.1, 5.534, 20.412], [0.572, 2.033, 20.6], [5.819, 9.032, 20.601], [6.64, 2.281, 16.122], [9.605, 2.031, 21.989], [5.569, 4.286, 16.136], [9.705, 9.446, 14.661], [5.506, 0.282, 22.42], [2.835, 1.977, 18.015], [8.313, 0.283, 22.354], [10.753, 0.281, 22.418], [3.61, 9.331, 18.318], [7.273, 0.402, 18.763], [8.316, 3.784, 22.366], [9.094, 8.493, 17.221], [6.936, 0.282, 20.888], [8.347, 2.039, 20.406], [7.629, 8.912, 18.311], [0.575, 5.533, 20.605], [10.757, 3.78, 22.42], [0.521, 9.662, 16.375], [1.69, 0.282, 20.896], [9.604, 5.529, 21.992], [5.008, 4.45, 14.372], [7.252, 5.308, 16.337], [6.939, 7.282, 20.888], [5.194, 7.552, 14.79], [3.095, 6.018, 18.327], [0.61, 1.765, 17.421], [4.329, 5.884, 16.643], [3.098, 2.028, 20.414], [0.453, 7.638, 17.091], [5.82, 2.033, 20.6], [6.118, 1.935, 18.171], [9.884, 5.986, 17.531], [6.447, 8.954, 15.232], [10.618, 7.59, 15.025], [9.989, 9.698, 12.734], [4.512, 3.133, 17.561], [2.338, 2.003, 12.361], [9.663, 1.992, 18.872], [8.256, 0.237, 15.403], [7.966, 6.232, 14.736], [8.134, 5.268, 18.195]]}, "run_times": ["melt and quench of 2 cells with the learned potential PET-MAD, 64 runs (153 atoms): 2,410 to 6,810 s each on 4 vCPUs (AMD EPYC, Intel Xeon).", "r²SCAN relaxation, 128 runs (153 atoms): 100 to 807 s each on 16 vCPUs (AMD EPYC, Intel Xeon).", "HSE06 single point, 4 runs (153 atoms): 536 to 932 s each on 16 vCPUs (AMD EPYC, Intel Xeon)."]}